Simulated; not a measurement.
{"formula": "CaZrO3", "space_group": "Pnma", "property": "the volume at which its energy is least, and the bulk modulus", "method": {"name": "AFQMC on the volume, starting from the crystal as relaxed in r²SCAN", "program": "Our DFT code; VASP 6.6.1", "by_quantity": ["bulk modulus: AFQMC, under hydrostatic pressure; in a supercell of 20 atoms, carried to the infinite crystal by the RPA", "volume: AFQMC; in a supercell of 20 atoms, carried to the infinite crystal by the RPA"], "in_general": "Auxiliary-field quantum Monte Carlo (AFQMC), without a constraint, in a supercell of up to 168 electrons, carried to the infinite crystal by Hartree–Fock and the random-phase approximation (RPA). It takes three volumes, without vibrations. For twelve simple crystals its volumes lay 0.9% above the measurements in Goldzak et al. (2022) on average, and r²SCAN's 1.2%. Its bulk moduli missed by 2% (at most 8%), and r²SCAN's by 3%. Our DFT code does the random walk, with harder atomic datasets than a ground state's, at their own cutoff. VASP gives Hartree–Fock and the RPA. Our own scripts choose the supercells, extrapolate in the basis and the k-mesh, and add the parts.", "caveats": ["Our DFT code calculated the energy by auxiliary-field quantum Monte Carlo (AFQMC) at 11.67, 12.90 and 14.25 Å³ per atom, in a supercell of 20 atoms at one k-point, with a basis made from PBEsol's orbitals. VASP carried it to the infinite crystal by the random-phase approximation (RPA) on Hartree–Fock orbitals. The cell's shape changes as it does under a slight pressure in r²SCAN. At each volume, r²SCAN relaxed the atoms.", "The errors are judged from the walk's noise, and from our tests on other crystals against measurements and in larger supercells."]}, "notes": ["Our DFT code calculated the energy by auxiliary-field quantum Monte Carlo (AFQMC) at 11.67, 12.90 and 14.25 Å³ per atom, in a supercell of 20 atoms at one k-point, with a basis made from PBEsol's orbitals. VASP carried it to the infinite crystal by the random-phase approximation (RPA) on Hartree–Fock orbitals. The cell's shape changes as it does under a slight pressure in r²SCAN. At each volume, r²SCAN relaxed the atoms.", "The errors are judged from the walk's noise, and from our tests on other crystals against measurements and in larger supercells. The curve's shape is r²SCAN's: the volume takes only its slope from AFQMC, and the bulk modulus its curvature too."], "values": {"volume_by_AFQMC_in_Å³_per_atom": 12.83, "correction_by_AFQMC_to_the_volume_in_%": -0.5, "bulk_modulus_by_AFQMC_in_GPa": 170}, "structure": {"cell": {"a": 5.771, "b": 8.013, "c": 5.579}, "sites": [["Ca", "4c", 0.0516, 0.25, 0.4862], ["Zr", "4a", 0, 0, 0], ["O", "4c", 0.4583, 0.25, 0.6078], ["O", "8d", 0.2002, 0.5573, 0.6975]], "relaxed_in": "r²SCAN", "starting_structure": "a measured one from the Crystallography Open Database"}, "notes_on_the_results": {"notes": ["Volume by AFQMC: 12.83 ± 0.14 Å³ per atom, with the atoms at rest, which is 0.5% smaller than r²SCAN's 12.90. The difference is no more than the error, so it doesn't settle which volume is the larger.", "Bulk modulus by AFQMC: 170 ± 11 GPa, at that volume. On the same path r²SCAN gives 162 GPa, at its own volume.", "From the smallest volume to the largest, AFQMC's energy changes by 5 meV per atom, and r²SCAN's by −9. Of AFQMC's, Hartree–Fock gives −70, the RPA's correlation 96 and the walk −21.", "Found in the same way, and set against r²SCAN's, the volume with Hartree–Fock alone is about 2% larger, and with the RPA on Hartree–Fock orbitals it is about 1% smaller."], "on_the_method": {"uncertainty_of_the_calculation": {"bulk modulus": "11 GPa", "volume": "0.14 Å³ per atom"}}}, "run_times": {"this_calculation": ["Our DFT code, PBEsol ground state (20 atoms, 18 k-points): 7 s on 4 vCPUs (AMD EPYC).", "Our DFT code, r²SCAN relaxation in a fixed cell, 6 runs (20 atoms, 150 k-points): from 6 s (1 step) to 19 s (4 steps) on 16 vCPUs, summing to 78 s.", "Our DFT code, free-projection AFQMC energy with its PBEsol orbitals, 3 runs (20 atoms, 1 k-point, 120 correlated electrons, 390 orbitals): from 45 min to 52 min (both of those: statistical error of 0.7 meV per atom) on 32 vCPUs (AMD EPYC), summing to 2.5 h."]}}